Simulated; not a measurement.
{"formula": "CrNbN", "space_group": "P4/nmm", "property": "surface energy and work function", "of": {"face": "(1 1 1)", "termination": "NbN, with Cr at 0.53 Å beneath it as cut"}, "method": {"name": "r²SCAN on a slab", "program": "dft", "known_error": "In our r²SCAN tests on four faces of Fe and Ni, work functions were 0.25 to 1.0 eV too low, and Fe's mean surface energy matched measurement; other magnets' are untested."}, "notes": ["The slab was started in the crystal's magnetic order, and no other was tried at the face.", "The surface stress is rough: in our test on one face of a metal, it went from 0.8 to 1.9 N/m with the mesh and the thickness.", "The moments are sizes, for each element's outermost atoms, however deep those lie. Each is within a sphere whose radius is about 0.4 of its atom's shortest bond, so a change in that bond at the face changes the value by that alone.", "The cut breaks 24.2 Nb–Nb (3.03 to 3.36 Å), 18.2 Cr–Cr (2.52 to 3.03 Å), 18.2 Nb–N (2.16 to 2.30 Å) and 12.1 Cr–Nb (2.76 Å) bonds per nm², for the two new faces together.", "The slab is bare and stoichiometric. A learned potential (PET-OMat) chose its cut and starting positions, from which r²SCAN relaxed it. A reconstruction may have been missed, and no other thickness was tried.", "The remaining notes are on the crystal's structure and ground state.", "r²SCAN can give a metal moments that are too large, or that the real one lacks, and can choose the wrong order.", "r²SCAN puts the magnetic metals Cr, Fe and Co too low in energy beside many of their compounds, so this crystal's energy above the hull may be too high."], "values": {"surface_energy_J_per_m2": 2.42, "work_function_eV": 4.06, "tensile_surface_stress_averaged_over_directions_N_per_m": 1.6, "outer_atoms_move_out_from_slab_middle_A": {"Nb": -0.08, "N": 0.09}, "moment_within_spheres_of_topmost_atoms_μB": {"Cr": 2.21}, "their_moment_within_spheres_in_the_crystal_μB": {"Cr": 1.33}}, "structure": {"origin_choice": 2, "cell": {"a": 3.027, "c": 7.405}, "sites": [["Cr", "2c", 0.25, 0.25, 0.0895], ["Nb", "2c", 0.25, 0.25, 0.6745], ["N", "2c", 0.25, 0.25, 0.3636]], "relaxed_in": "r²SCAN", "starting_structure": "a measured one from the Crystallography Open Database", "slab": {"atoms": 60, "thickness_A": 10.3, "surface_cell": {"a": 4.28, "b": 15.42, "gamma": 90.0}}}, "ground_state": {"method": "r²SCAN", "program": "dft", "energy_above_hull_meV_per_atom": 70, "magnetic_order": "antiferromagnetic"}, "run_times": {"this_property": ["The learned potential PET-OMat, first guess at the structure, which DFT may not use (12 atoms): 13 s on 4 vCPUs (AMD EPYC).", "The learned potential PET-OMat, screening and relaxations of candidate slabs, 3 runs (at most 96 atoms): from 29 s (1 face) to 2.1 min (13 faces) on 16 vCPUs, summing to 3.3 min.", "r²SCAN relaxation in a fixed cell, 3 runs (spin-polarised, cell with vacuum): from 22 s (12 atoms, 144 k-points, 5 steps) to 2.8 min (60 atoms, 27 k-points, 9 steps) on 16 vCPUs (AMD EPYC), summing to 4.8 min.", "r²SCAN single point, 6 runs (spin-polarised): from 15 s (12 atoms, 324 k-points, cell with vacuum) to 2.0 min (60 atoms, 52 k-points, cell with vacuum) on 16 vCPUs (AMD EPYC), summing to 6.4 min.", "Together these used 3.9 vCPU-hours.", "These runs were for 3 cuts of its faces together."]}}